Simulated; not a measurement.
{"formula": "Fe2VSi", "space_group": "Fm-3m", "property": "relaxed structure and formation energy", "method": {"name": "r²SCAN", "program": "dft", "known_error": "On magnetic metals in our tests, it missed measured formation enthalpies by 0.08 eV per atom and volumes by 2% on average. Its competing phases and elements may have used one too. Put on one zero, their energies agreed within 0.13 meV per atom in nine of ten, but about one magnetic run in fifty ended in another state."}, "notes": ["A learned potential took the relaxation's first steps, and DFT finished it. No distortion of lower symmetry was looked for, except any that an order of spins or orbitals brings, so the crystal may be unstable against one.", "The hull is built from a list of measured and predicted phases of these elements, in the same method. Most of those were relaxed by a learned potential and then loosely by DFT, which in a few left the potential's cell as it was.", "In our tests the cohesive energies of 22 transition metals missed by 0.4 eV per atom on average, and a compound carries its elements' errors in proportion.", "The states at the Fermi level are averaged over about 0.1 eV.", "Our list of phases has no other structure of this formula, so none was compared.", "r²SCAN puts the magnetic metals Cr, Fe and Co too low in energy beside many of their compounds, so one that has been made can seem unstable, most of all where that element is among its competing phases. In our tests, the formation energies of CoSb, Co₂P, Zr₂Co, HfCo₂, FeGe, FeSi and Cr₃Si lay about 0.1 to 0.2 eV per atom above measured ones, but those of Pt's alloys with Cr or Fe (CrPt₃, FePt, FePt₃ and Fe₃Pt) lay about as far below.", "r²SCAN can give a metal moments that are too large, or that the real one lacks, and can choose the wrong order."], "caution": "Some of these results are doubtful; see the notes after them.", "values": {"formation_energy_eV_per_atom": -0.363, "energy_above_hull_meV_per_atom": 0, "cohesive_energy_eV_per_atom": 5.03, "band_gap_eV": 0.0, "states_at_fermi_level_per_eV_per_atom": 0.36, "unenhanced_sommerfeld_coefficient_mJ_per_K2_per_mol_of_atoms": 0.85, "density_g_per_cm3": 7.1, "volume_Å3_per_atom": 11.15, "magnetic_order": "antiferromagnetic", "kind_of_order_is_decided_in_this_method": true, "net_moment_μB_per_formula_unit": 0.0, "dimensions_of_bonding": 3, "is_polar": false, "nearest_neighbours_Å": {"Fe–Si": 2.44, "Fe–V": 2.44}, "neighbours": {"Fe": "4 V at 2.44 Å, 4 Si at 2.44 Å and 6 Fe at 2.81 Å", "V": "8 Fe at 2.44 Å and 6 Si at 2.81 Å", "Si": "8 Fe at 2.44 Å and 6 V at 2.81 Å"}, "shortest_distances_of_other_pairs_Å": {"V–V": 3.98, "Si–Si": 3.98}, "lowest_mixture_of_other_formulas": [{"formula": "Fe13Si2", "space_group": "C2/m", "share_of_atoms": 0.429, "formation_energy_eV_per_atom": -0.133, "structure_is_by_analogy": true}, {"formula": "V5Si3", "space_group": "I4/mcm", "share_of_atoms": 0.4, "formation_energy_eV_per_atom": -0.622, "structure_is_from": "the Materials Project"}, {"formula": "Fe3Si", "space_group": "Pm-3n", "share_of_atoms": 0.171, "formation_energy_eV_per_atom": -0.217, "structure_is_from": "our own calculations"}], "energy_above_that_mixture_meV_per_atom": -20}, "measured": ["Measured: volume 11.15 Å³/atom (diffraction)."], "structure": {"cell": {"a": 5.629}, "sites": [["Fe", "8c", 0.25, 0.25, 0.25], ["V", "4a", 0, 0, 0], ["Si", "4b", 0.5, 0.5, 0.5]], "relaxed_in": "r²SCAN", "before_relaxation": {"source": "a calculated one from the Materials Project", "space_group": "Fm-3m", "cell": {"a": 5.589}, "sites": [["Fe", "8c", 0.25, 0.25, 0.25], ["V", "4a", 0, 0, 0], ["Si", "4b", 0.5, 0.5, 0.5]]}}, "notes_on_the_results": {"notes": ["The formation energy is relative to ferromagnetic bcc Fe, bcc V and diamond Si.", "The Fe₃Si in the mixture lies 15 meV per atom below a measured form, which is in space group Fm-3m (COD 9015475).", "The relaxed crystal is itself among the listed phases, one from the Materials Project, and the Materials Project or the COD lists a sample in its space group.", "In its magnetic order, a distortion strains the crystal by up to 2.4%, which is averaged out in the structure that is given."]}, "run_times": {"relaxation_and_ground_state": ["r²SCAN single point, 13 runs: from 3 s (4 atoms, 1,024 k-points, light settings) to 15 s (8 atoms, 512 k-points, spin-polarised, light settings) on 4 vCPUs, summing to 1.8 min.", "r²SCAN single point (8 atoms, 972 k-points, spin-polarised): 16 s on 16 vCPUs (Intel Xeon).", "r²SCAN single point (8 atoms, 972 k-points, spin-polarised): 3 s on one H100 GPU.", "r²SCAN relaxation, 5 runs (spin-polarised): from 5 s (4 atoms, 1,024 k-points, 5 steps) to 72 s (8 atoms, 392 k-points, 6 steps) on 4 vCPUs, summing to 2.5 min.", "r²SCAN relaxation (4 atoms, 17×17×17 k-mesh, spin-polarised, 4 steps): 10 s on 16 vCPUs (AMD EPYC).", "r²SCAN single point, 2 runs (4 atoms, 1,024 k-points, spin-polarised, light settings): 4 to 23 s each on 4 vCPUs.", "r²SCAN single point with band energies (8 atoms, 972 k-points, bands at 233 k-points, spin-polarised): 23 s on 4 vCPUs (AMD EPYC 9R45).", "Together these used 27 vCPU-minutes and 3 s of an H100."]}}